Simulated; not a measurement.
{"formula": "CsK2IrH6", "space_group": "Fm-3m", "property": "relaxed structure and formation energy", "method": {"name": "r²SCAN", "program": "dft", "known_error": "On compounds other than oxides and halides in our tests, it missed measured formation enthalpies by 0.06 eV per atom and volumes by 1.6% on average. Its competing phases and elements may have used any of our builds. Put on one zero, their energies agreed within 0.13 meV per atom in nine of ten, but about one magnetic run in fifty ended in another state."}, "notes": ["A learned potential took the relaxation's first steps, and DFT finished it. No distortion of lower symmetry was looked for, except any that an order of spins or orbitals brings, so the crystal may be unstable against one.", "The values with spin–orbit coupling rest on a further run, with no atom moved. All the others leave it out.", "The hull is built from a list of measured and predicted phases of these elements, in the same method. Most of those were relaxed by a learned potential and then loosely by DFT, which in a few left the potential's cell as it was.", "In our tests the cohesive energies of 22 transition metals missed by 0.4 eV per atom on average, and a compound carries its elements' errors in proportion.", "The formation energy leaves out zero-point energy, which matters with so much hydrogen.", "The formation energy is relative to bcc Cs, bcc K, fcc Ir and H₂ molecules.", "Our list of phases has no other structure of this formula, so none was compared.", "The gap in r²SCAN is typically 20 to 30% too narrow, by our tests.", "With spin–orbit coupling a gap in r²SCAN is usually too narrow, so it needn't be nearer the real one than the gap without."], "values": {"formation_energy_eV_per_atom": -0.416, "energy_above_hull_meV_per_atom": 43, "cohesive_energy_eV_per_atom": 2.77, "band_gap_eV": 3.91, "gap_is_direct": true, "least_direct_gap_eV": 3.91, "density_g_per_cm3": 4.11, "volume_Å3_per_atom": 16.56, "magnetic_order": "none", "formation_energy_with_spin_orbit_eV_per_atom": -0.415, "band_gap_with_spin_orbit_eV": 3.55, "least_direct_gap_with_spin_orbit_eV": 3.56, "dimensions_of_bonding": 3, "is_polar": false, "nearest_neighbours_Å": {"Ir–H": 1.66, "Cs–H": 2.7, "K–H": 3.12}, "neighbours": {"Cs": "6 H at 2.70 Å [CsH₆ octahedron]", "K": "12 H at 3.12 Å [distorted KH₁₂ cuboctahedron]", "Ir": "6 H at 1.66 Å [IrH₆ octahedron]", "H": "1 Ir at 1.66 Å, 1 Cs at 2.70 Å and 4 K at 3.12 Å"}, "shortest_distances_of_other_pairs_Å": {"Cs–K": 3.77, "K–Ir": 3.77}, "lowest_mixture_of_other_formulas": [{"formula": "K3IrH6", "space_group": "Fm-3m", "share_of_atoms": 0.667, "formation_energy_eV_per_atom": -0.468, "structure_is_from": "OQMD"}, {"formula": "Cs3IrH6", "space_group": "Fm-3m", "share_of_atoms": 0.333, "formation_energy_eV_per_atom": -0.442, "structure_is_from": "OQMD"}], "energy_above_that_mixture_meV_per_atom": 43}, "structure": {"cell": {"a": 8.717}, "sites": [["Cs", "4a", 0, 0, 0], ["K", "8c", 0.25, 0.25, 0.25], ["Ir", "4b", 0.5, 0.5, 0.5], ["H", "24e", 0.3092, 0, 0]], "relaxed_in": "r²SCAN", "before_relaxation": {"source": "a calculated one from the Alexandria database", "space_group": "Fm-3m", "cell": {"a": 8.721}, "sites": [["Cs", "4a", 0, 0, 0], ["K", "8c", 0.25, 0.25, 0.25], ["Ir", "4b", 0.5, 0.5, 0.5], ["H", "24e", 0.3076, 0, 0]]}}, "notes_on_the_results": {"notes": ["No moments survive from a start with parallel spins.", "The band gap is direct, at X. The valence bands are as high at W, to within 0.01 eV."]}, "run_times": {"relaxation_and_ground_state": ["The learned potential PET-MAD, first guess at the structure, which DFT may not use (10 atoms): 15 s on 4 vCPUs (AMD EPYC).", "r²SCAN single point, 3 runs (10 atoms): from 4 s (4×4×4 k-mesh) to 6 s (6×6×6 k-mesh) on 4 vCPUs, summing to 15 s.", "r²SCAN relaxation (10 atoms, 4×4×4 k-mesh, 4 steps): 5 s on 4 vCPUs (AMD EPYC).", "r²SCAN single point with band energies, 3 runs (10 atoms, 4×4×4 k-mesh): from 6 s (bands at 16 k-points) to 7 s (bands at 33 k-points) on 4 vCPUs (Intel Xeon), summing to 19 s.", "r²SCAN+SOC single point with band energies (10 atoms, 4×4×4 k-mesh, bands at 9 k-points): 8 s on 4 vCPUs (Intel Xeon).", "r²SCAN+SOC single point with band energies (10 atoms, 4×4×4 k-mesh, with a search for the band edges over many further k-points): 4 s on 16 vCPUs (Intel Xeon).", "Together these used 5.2 vCPU-minutes."]}}